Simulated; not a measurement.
{"formula": "KZnAs", "space_group": "P-6m2", "property": "band gap", "method": {"name": "HSE06, without phonons or spin–orbit coupling, but for the values that name the coupling", "program": "dft", "known_error": "In our tests on 150 semiconductors to which it gave 1 to 4 eV, HSE06 missed the measured gap by 0.3 eV on average, and was up to about 1 eV too narrow in ionic ones."}, "notes": ["In our tests on 16 gaps under 4 eV, HSE06 with the coupling was 0.2 eV narrower than measured on average, and it can be 1 eV narrower in an ionic crystal.", "The remaining notes are on the crystal's structure and ground state.", "A real form can lie above another if it is made at high pressure or temperature. DFT can also misrank two forms, as r²SCAN puts rutile above anatase, and hcp Co above bcc."], "structure": {"cell": {"a": 4.185, "c": 5.116}, "sites": [["K", "1a", 0, 0, 0], ["Zn", "1d", "1/3", "2/3", 0.5], ["As", "1f", "2/3", "1/3", 0.5]], "relaxed_in": "r²SCAN+rVV10", "starting_structure": "a calculated one from the Materials Project"}, "values": {"band_gap_eV": 1.13, "gap_type": "indirect", "valence_top_at": "A", "conduction_bottom_at": "Γ", "least_direct_gap_eV": 1.24, "least_direct_gap_at": "Γ", "band_gap_with_spin_orbit_eV": 1.04}, "ground_state": {"method": "r²SCAN+rVV10", "program": "dft", "energy_above_hull_meV_per_atom": 10, "band_gap_eV": 0.75, "magnetic_order": "none"}, "notes_on_the_results": {"notes": ["The gap with spin–orbit coupling is HSE06's, less the 0.09 eV that the coupling takes from the gap in r²SCAN on this structure.", "The remaining notes are on the crystal's structure and ground state.", "The crystal lies 10 meV per atom above another structure of this formula, a measured one (COD 7221178) in space group P6_3/mmc."]}, "run_times": {"this_property": ["HSE06 single point with band energies (3 atoms, 294 k-points, bands at 1 k-point): 13 s on 16 vCPUs (AMD EPYC).", "r²SCAN single point, 2 runs (3 atoms): 5 s (180 k-points) and 7 s (648 k-points) on 4 vCPUs (AMD EPYC).", "r²SCAN single point with band energies, 2 runs (3 atoms, 384 k-points): 6 s (bands at 12 k-points) and 8 s (bands at 150 k-points) on 4 vCPUs (AMD EPYC).", "r²SCAN+SOC single point with band energies (3 atoms, 294 k-points, with a search for the band edges over many further k-points): 17 s on 4 vCPUs (AMD EPYC).", "Together these used 6.3 vCPU-minutes.", "Of these, the runs added for a study of the band edges with spin–orbit coupling (methods run: r²SCAN, r²SCAN+SOC) used 2.9 vCPU-minutes.", "A calculation may also rest on runs that weren't added for it."]}}